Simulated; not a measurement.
{"formula": "BN", "space_group": "P6_3/mmc", "property": "a dopant's or impurity's charge states, levels and formation energy", "of": {"defect": "Hf on B's site"}, "series": ["Guests on B's site in BN (P6_3/mmc)", "Hf on B's site in different crystals"], "results": {"r²SCAN+rVV10": {"method": {"name": "r²SCAN+rVV10 supercell at one k-point, searched from several starting structures in PBEsol, corrected for its size, and set against HSE06's band edges, with the energies of the states that are stable or nearly so from a larger supercell of 200 atoms", "program": "VASP 6.6.1 for the supercells and the alignment of the band edges, and our DFT code for the host's permittivities, gap in HSE06 and competing phases, with our own scripts for the search, the relaxations and the size correction", "known_error": "As it's run here, against 33 measured levels of 4d and 5d metals on a site (21 in Si or Ge), this method was 0.18 eV off on average, or 14% of the gap (35% at worst), and mostly too high, where guessing mid-gap is 26% off. Any that it didn't find in the gap (5) count as at its edge. That passed our mark. As it's run here, 16 levels of single donors were 0.12 eV from measured ones on average, or 39% of their mean depth. It gave no value for 4 more, which may be the harder ones. The tests of the method as it's run here weren't blind: the calculation, and our rules for which values count, were refined after results on those cases had been seen, though nothing was fitted to them. With earlier builds and no larger supercell, a blind test missed our pass mark on 20 donors, whose depths were 0.15 eV from measured ones on average (75% of the mean depth). Formation energies were checked only for 8 interstitial 3d metals in Si, and were 0.43 eV (16%) from measured ones on average, and mostly too low.", "formation_energies": "They are VASP's, all raised by 0.07 eV, which is our DFT code's difference from it on single points at a charge of +1, each with its own elements. That is because VASP's PAW files here are lighter."}, "values": {"host_band_gap_in_HSE06_eV": 5.51, "stable_charges": [1, 0, -1], "transition_levels": [{"charges": "+1/0", "above_valence_band_eV": 3.86, "below_conduction_band_eV": 1.66}, {"charges": "0/-1", "above_valence_band_eV": 4.68, "below_conduction_band_eV": 0.83}], "formation_energy_with_fermi_level_at_valence_band_top_eV": {"+1": 1.81, "0": 5.67, "-1": 10.35, "-2": 15.99}, "formation_energy_with_fermi_level_in_mid_gap_eV": 4.57, "growth_for_these_energies": {"favours_the_defect": "most", "chemical_potentials_from_elements_at_0_K_eV": {"Hf": -2.45, "B": -1.24}, "in_equilibrium_with": ["solid HfN from OQMD"]}, "unpaired_electrons": {"+1": 0, "0": 1, "-1": 2}}, "bader_charges": {"method": "Bader's partition of r²SCAN+rVV10's density in our DFT code, on VASP's structures and spins, in units of e. They are usually much smaller than formal charges.", "by_the_cell's_charge": {"+1": {"guest": 2.33, "atom_that_it_replaces": 2.31, "nearest_neighbours": [{"element": "N", "count": 3, "mean_charge": -2.07, "in_the_perfect_crystal": -2.31}]}, "0": {"guest": 2.16, "atom_that_it_replaces": 2.31, "nearest_neighbours": [{"element": "N", "count": 4, "mean_charge": -2.17, "in_the_perfect_crystal": -2.31}]}, "−1": {"guest": 2.0, "atom_that_it_replaces": 2.31, "nearest_neighbours": [{"element": "N", "count": 4, "mean_charge": -2.21, "in_the_perfect_crystal": -2.31}]}}}, "second_code": {"method": "Our DFT code repeated the stable states in r²SCAN+rVV10 as single points on VASP's structures and spins, with its own PAW files and its own energies of the elements. It then searched each for a lower electronic state, with the spin free and the atoms held. The structures, the band edges, any change in a larger supercell and any hydrogen-like estimate are taken from the first calculation, so those aren't checked.", "levels_above_valence_band": {"(+1/0)": {"VASP_eV": 3.86, "dft_eV": 3.85, "difference_as_percent_of_the_gap": -0.1}, "(0/−1)": {"VASP_eV": 4.68, "dft_eV": 4.65, "difference_as_percent_of_the_gap": -0.5}}, "formation_energy_from_the_elements_in_mid_gap": {"VASP_eV": 3.29, "dft_eV": 3.36, "difference_as_percent": 2.0}, "search_by_charge": {"+1": "It found no state more than 0.05 eV lower.", "0": "It found no state more than 0.05 eV lower.", "−1": "It found no state more than 0.05 eV lower."}}, "g0w0": {"method": "Our DFT code ran G₀W₀ from r²SCAN, without spin–orbit coupling, on the host's own cell, with a k-mesh of 6×6×2, and on the defect's closed shells, with the supercell's 96 sites and one k-point. A closed shell's quasiparticle gives the level with the atoms held, and our own code corrects that for the cell's size, taking its charge as a point. VASP's energy of the relaxation that follows is added where an electron leaves, and subtracted where one arrives. A level that takes several electrons at once is the mean of its steps. These levels weren't converged in the cell's size or checked against measurements, and a d or f level can depend strongly on the functional from which G₀W₀ starts.", "host's_gap_eV": 6.34, "levels": {"(+1/0)": {"r²SCAN+rVV10's_level_as_percent_of_HSE06's_gap": 70, "G₀W₀'s_level_above_its_valence_band_eV": 4.31, "as_percent_of_its_gap": 68, "steps": [{"from_charge": 1, "to_charge": 0, "G₀W₀'s_level_with_the_atoms_held_eV": 4.99, "r²SCAN+rVV10's_relaxation_energy_eV": 0.69, "change_in_a_larger_supercell_eV": 0.01}]}}}}, "HSE06": {"method": {"name": "HSE06 supercell at one k-point, with the atoms relaxed from where r²SCAN+rVV10 left them after a search in PBEsol, and corrected for its size, with r²SCAN+rVV10's changes of energy in a larger supercell of 200 atoms", "program": "Our DFT code, after the semilocal runs in VASP 6.6.1, with our own scripts for the search, the relaxations and the size correction", "known_error": "As it's run here, against 33 measured levels of 4d and 5d metals on a site (21 in Si or Ge), this method was 0.12 eV off on average, or 10% of the gap (32% at worst), and mostly too high, where guessing mid-gap is 26% off. Any that it didn't find in the gap (6) count as at its edge. That passed our mark. As it's run here, 19 levels of single donors were 0.10 eV from measured ones on average, or 32% of their mean depth. It gave no value for 1 more, which may be the harder ones. The tests of the method as it's run here weren't blind: the calculation, and our rules for which values count, were refined after results on those cases had been seen, though nothing was fitted to them. With an earlier build of VASP, no larger supercell and the atoms held, a blind test missed our pass mark on 20 donors, whose depths were 0.13 eV from measured ones on average (59% of the mean depth)."}, "values": {"host_band_gap_eV": 5.51, "stable_charges": [1, 0, -1], "transition_levels": [{"charges": "+1/0", "above_valence_band_eV": 3.88, "below_conduction_band_eV": 1.63}, {"charges": "0/-1", "above_valence_band_eV": 4.71, "below_conduction_band_eV": 0.8}], "capture_of_a_carrier": {"charge_before": 0, "captures": "hole", "zero_phonon_line_eV": 3.88, "relaxation_energy_eV": 0.89, "mean_phonon_energy_meV": 107, "huang_rhys_factor": 8.4, "classical_barrier_to_nonradiative_capture_eV": 2.5, "emission_peak_if_radiative_eV": 2.99, "emission_width_at_300_K_eV": 0.74}}}, "DD-RSH-CAM": {"method": {"name": "DD-RSH-CAM supercell at one k-point, with the atoms relaxed from where r²SCAN+rVV10 left them after a search in PBEsol, and corrected for its size, with r²SCAN+rVV10's changes of energy in a larger supercell of 200 atoms", "program": "Our DFT code, after the semilocal runs in VASP 6.6.1, with our own scripts for the search, the relaxations and the size correction", "known_error": "As it's run here, against 31 measured levels of 4d and 5d metals on a site (21 in Si or Ge), this method was 0.17 eV off on average, or 13% of the gap (32% at worst), and mostly too high, where guessing mid-gap is 25% off. Any that it didn't find in the gap (6) count as at its edge. That passed our mark. It gave no value for 2 more. As it's run here, 20 levels of single donors were 0.15 eV from measured ones on average, or 50% of their mean depth, and mostly too deep. The tests of the method as it's run here weren't blind: the calculation, and our rules for which values count, were refined after results on those cases had been seen, though nothing was fitted to them. With an earlier build of VASP, no larger supercell and the atoms held, a blind test missed our pass mark on 17 donors, whose depths were 0.19 eV from measured ones on average (79% of the mean depth)."}, "values": {"host_band_gap_eV": 6.73, "stable_charges": [1, 0, -1, -2], "transition_levels": [{"charges": "+1/0", "above_valence_band_eV": 4.6, "below_conduction_band_eV": 2.13}, {"charges": "0/-1", "above_valence_band_eV": 5.48, "below_conduction_band_eV": 1.25}, {"charges": "-1/-2", "above_valence_band_eV": 6.41, "below_conduction_band_eV": 0.32}], "capture_of_a_carrier": {"charge_before": 0, "captures": "hole", "zero_phonon_line_eV": 4.6, "relaxation_energy_eV": 0.94, "mean_phonon_energy_meV": 111, "huang_rhys_factor": 8.4, "classical_barrier_to_nonradiative_capture_eV": 3.59, "emission_peak_if_radiative_eV": 3.67, "emission_width_at_300_K_eV": 0.77}}}}, "formation_energy_from_the_elements_in_mid_gap": {"about": "The guest comes from its element at 0 K, and any atom that it replaces returns to its own, so no compound limits their chemical potentials. The Fermi level is in the middle of HSE06's gap, and each method has its own lowest charge there. The elements have r²SCAN's structures and magnetic orders in each method, but for weak moments and moves worth under 0.05 eV, and any change that r²SCAN found in a larger supercell is added in each. Unless it's noted otherwise, the r²SCAN and rev-vdW-DF2 values are VASP's, shifted by our DFT code's difference from it on single points in r²SCAN. The HSE06 value comes from the same code and supercells as its levels, with no dispersion forces. The rev-vdW-DF2 value comes from single points in VASP on r²SCAN's structures and spins, at each charge within 0.5 eV of the lowest in r²SCAN. HSE06's and rev-vdW-DF2's formation energies haven't been checked against measurements. HSE06's value rests on elemental Hf, and a hybrid is poorly suited to a metal with partly filled d bands.", "r²SCAN+rVV10": {"program": "VASP, shifted towards our DFT code", "charge": 1, "energy_eV": 3.36}, "HSE06": {"program": "our DFT code", "charge": 1, "energy_eV": 3.69, "by_charge_with_fermi_level_at_valence_band_top_eV": {"+1": 0.93, "0": 4.81, "−1": 9.52}}, "rev-vdW-DF2": {"program": "VASP, shifted towards our DFT code", "charge": 1, "energy_eV": 3.65}, "agreement": {"on_the_sign": "they agree", "spread_eV": 0.33, "spread_as_percent_of_the_mean_size": 9}}, "explaining_quantities": {"about": "These are for the first supercell, and the charges that came out stable, except those whose energy is only an estimate. Each functional relaxes from the last one's structure, and stops once it's predicted to gain under 8 meV more (16 in r²SCAN, after its first step), so distances may be a few hundredths of an Å off its own minimum, or still the last one's. One k-point can split bonds that should be equal, by as much as 6% for a soft centre in a narrow gap, and so a splitting of that size doesn't show a real distortion. A guest's move off its site may be false too. Orbitals are Kohn–Sham ones at the supercell's one k-point, which misses the band edges, and count from that functional's own valence-band top with no correction for the cell's charge, so they aren't transition levels. The nearest atoms needn't all be bonded.", "host_band_edges_on_r²SCAN+rVV10's_structure_with_the_mean_potentials_aligned": {"r²SCAN+rVV10": {"valence_band_top_eV": 0.0, "conduction_band_bottom_eV": 4.76}, "HSE06": {"valence_band_top_eV": -0.55, "conduction_band_bottom_eV": 4.96}}, "host_static_permittivity_in_r²SCAN_principal_values": [3.2, 6.3, 6.3], "r²SCAN+rVV10": {"moments_and_shares": "within VASP's atomic spheres", "nearest_atoms_of_the_replaced_atom_Å": {"N": [1.44, 1.44, 1.44]}, "by_charge": {"+1": {"nearest_atoms_Å": {"N": [1.92, 1.92, 1.93, 2.38]}, "guest_off_its_site_Å": 1.07, "largest_move_of_a_host_atom_Å": 0.23, "the_cell's_moment_μB": 0, "highest_filled_orbital": {"eV": -0.1, "percent_on_the_guest": 1}, "lowest_empty_orbital": {"eV": 4.08, "percent_on_the_guest": 53}}, "0": {"nearest_atoms_Å": {"N": [1.95, 1.98, 1.99, 2.34]}, "guest_off_its_site_Å": 1.2, "largest_move_of_a_host_atom_Å": 0.27, "the_cell's_moment_μB": 1, "moment_on_the_guest_μB": 0.32, "highest_filled_orbital": {"eV": 3.08, "percent_on_the_guest": 42}, "lowest_empty_orbital": {"eV": 4.15, "percent_on_the_guest": 49}}, "-1": {"nearest_atoms_Å": {"N": [2.02, 2.02, 2.03, 2.32], "B": [2.48]}, "guest_off_its_site_Å": 1.29, "largest_move_of_a_host_atom_Å": 0.34, "the_cell's_moment_μB": 2, "moment_on_the_guest_μB": 0.63, "highest_filled_orbital": {"eV": 3.4, "percent_on_the_guest": 44}, "lowest_empty_orbital": {"eV": 4.58, "percent_on_the_guest": 42}}}}, "HSE06": {"moments_and_shares": "Hirshfeld's and Voronoi's, in our DFT code", "nearest_atoms_of_the_replaced_atom_Å": {"N": [1.44, 1.44, 1.44]}, "by_charge": {"+1": {"nearest_atoms_Å": {"N": [1.93, 1.93, 1.93, 2.35]}, "guest_off_its_site_Å": 1.08, "largest_move_of_a_host_atom_Å": 0.21, "the_cell's_moment_μB": 0, "highest_filled_orbital": {"eV": -0.11, "percent_on_the_guest": 1}, "lowest_empty_orbital": {"eV": 4.83, "percent_on_the_guest": 28}}, "0": {"nearest_atoms_Å": {"N": [1.96, 1.97, 2.0, 2.33]}, "guest_off_its_site_Å": 1.15, "largest_move_of_a_host_atom_Å": 0.23, "the_cell's_moment_μB": 1, "moment_on_the_guest_μB": 0.34, "highest_filled_orbital": {"eV": 3.33, "percent_on_the_guest": 25}, "lowest_empty_orbital": {"eV": 4.94, "percent_on_the_guest": 26}}, "-1": {"nearest_atoms_Å": {"N": [2.0, 2.0, 2.02, 2.32]}, "guest_off_its_site_Å": 1.23, "largest_move_of_a_host_atom_Å": 0.28, "the_cell's_moment_μB": 2, "moment_on_the_guest_μB": 0.67, "highest_filled_orbital": {"eV": 3.81, "percent_on_the_guest": 26}, "lowest_empty_orbital": {"eV": 5.39, "percent_on_the_guest": 19}}}}, "DD-RSH-CAM": {"moments_and_shares": "Hirshfeld's and Voronoi's, in our DFT code", "nearest_atoms_of_the_replaced_atom_Å": {"N": [1.44, 1.44, 1.44]}, "by_charge": {"+1": {"nearest_atoms_Å": {"N": [1.93, 1.94, 1.94, 2.34]}, "guest_off_its_site_Å": 1.05, "largest_move_of_a_host_atom_Å": 0.2, "the_cell's_moment_μB": 0, "highest_filled_orbital": {"eV": -0.11, "percent_on_the_guest": 0}, "lowest_empty_orbital": {"eV": 6.03, "percent_on_the_guest": 28}}, "0": {"nearest_atoms_Å": {"N": [1.96, 1.96, 1.99, 2.32]}, "guest_off_its_site_Å": 1.11, "largest_move_of_a_host_atom_Å": 0.21, "the_cell's_moment_μB": 1, "moment_on_the_guest_μB": 0.34, "highest_filled_orbital": {"eV": 3.55, "percent_on_the_guest": 25}, "lowest_empty_orbital": {"eV": 6.17, "percent_on_the_guest": 26}}, "-1": {"nearest_atoms_Å": {"N": [2.01, 2.01, 2.02, 2.31]}, "guest_off_its_site_Å": 1.2, "largest_move_of_a_host_atom_Å": 0.24, "the_cell's_moment_μB": 2, "moment_on_the_guest_μB": 0.69, "highest_filled_orbital": {"eV": 4.07, "percent_on_the_guest": 27}, "lowest_empty_orbital": {"eV": 6.62, "percent_on_the_guest": 19}}, "-2": {"nearest_atoms_Å": {"N": [2.01, 2.08, 2.09, 2.3], "B": [2.33]}, "guest_off_its_site_Å": 1.1, "largest_move_of_a_host_atom_Å": 0.4, "the_cell's_moment_μB": 1, "moment_on_the_guest_μB": 0.33, "highest_filled_orbital": {"eV": 4.23, "percent_on_the_guest": 23}, "lowest_empty_orbital": {"eV": 6.76, "percent_on_the_guest": 19}}}}}, "structure": {"host": {"relaxed_in": "r²SCAN+rVV10", "relaxed_by": "our DFT code", "cell": {"a": 2.501, "c": 6.529}, "sites": [["B", "2c", "1/3", "2/3", 0.25], ["N", "2d", "1/3", "2/3", 0.75]], "starting_structure": "a measured one from the Crystallography Open Database"}, "defect_in_r²SCAN+rVV10": {"supercell_vectors_Å": [[3.751, -6.497, 6.529], [-7.502, 0.0, 6.529], [-5.001, -8.662, 0.0]], "the_16_nearest_atoms_from_the_guest_by_charge_Å": {"+1": [["N", 0.0, 1.6, -1.06], ["N", -1.37, -0.77, -1.11], ["N", 1.39, -0.78, -1.08], ["N", 0.01, 0.02, 2.38], ["B", -1.28, -2.19, -1.18], ["B", 1.31, -2.2, -1.15], ["B", -2.56, 0.01, -1.16], ["B", 1.28, 2.23, -1.15], ["B", -1.27, 2.24, -1.14], ["B", 2.58, 0.0, -1.14], ["B", -1.27, -0.72, 2.42], ["B", 1.29, -0.72, 2.42], ["B", 0.01, 1.49, 2.42], ["N", 0.01, -2.87, -1.12], ["N", -2.49, 1.46, -1.1], ["N", 2.51, 1.46, -1.1]], "0": [["N", -0.08, 1.65, 1.04], ["N", 1.31, -0.77, 1.27], ["N", -1.41, -0.72, 1.21], ["N", -0.05, 0.06, -2.34], ["B", -1.32, -0.68, -2.06], ["B", 1.21, -0.68, -2.34], ["B", -0.06, 1.52, -2.33], ["B", 2.49, 0.02, 1.3], ["B", 1.24, -2.17, 1.3], ["B", -1.34, -2.13, 1.3], ["B", 1.19, 2.26, 1.23], ["B", -2.59, 0.04, 1.24], ["B", -1.33, 2.27, 1.19], ["N", 2.43, 1.48, 1.23], ["N", -0.06, -2.85, 1.25], ["N", -2.57, 1.5, 1.18]], "-1": [["N", -1.44, -0.74, 1.2], ["N", -0.06, 1.65, 1.15], ["N", 1.3, -0.73, 1.38], ["N", -0.06, 0.05, -2.32], ["B", 1.19, -0.67, -2.07], ["B", -1.31, -0.67, -2.11], ["B", -0.06, 1.5, -2.11], ["B", 1.23, -2.14, 1.39], ["B", 2.48, 0.02, 1.39], ["B", -1.34, -2.13, 1.35], ["B", 1.19, 2.26, 1.34], ["B", -2.6, 0.03, 1.3], ["B", -1.32, 2.27, 1.29], ["N", -0.06, -2.84, 1.33], ["N", 2.44, 1.49, 1.33], ["N", -2.56, 1.5, 1.26]]}}}, "notes": {"on all the methods": ["Charges from +1 to −3 were calculated, in a supercell of 96 atoms whose images lie 9.9 Å apart. There, at one mean-value k-point, away from Γ, VASP relaxed 69 defect structures with PBEsol, and then, with r²SCAN+rVV10, the best at each charge that the defect held. A relaxation stops, often at its first step in the second functional, once it is predicted to gain under 4 meV more in the first or 8 meV in the second (16 after its first step), and that gain is counted. One that runs out of steps may have up to 50 meV left. The size correction (after Kumagai and Oba) uses a static permittivity of 3.2 to 6.3 by axis. Of the structures in PBEsol, 48 began from random distortions, at charges of +1, 0, −1 and −2. Where PBEsol left other forms near the best there, the lowest few were relaxed in r²SCAN+rVV10 too. That stage, with its finds carried to nearby charges, lowered the first supercell's own state by 0.14 eV at −2 and 0.06 eV at −3.", "Only the nearest neighbours are listed, so longer bonds may be left out.", "Every value leaves out spin–orbit coupling, which in r²SCAN+rVV10 hardly changes the host's gap. It is strong in the 5d shell of Hf, so any level or spin that involves that shell is less sure.", "The host was relaxed with its symmetry kept. On a coarser k-mesh that both codes took, VASP's gap with the supercell's PAW files differs from our DFT code's in HSE06 by −0.008 eV (−0.1%), and in DD-RSH-CAM by −0.008 eV (−0.1%).", "DD-RSH-CAM's share of exact exchange comes from the electronic permittivity in r²SCAN, and wasn't made self-consistent. Fitted to the screening in the random-phase approximation on r²SCAN's bands, its inverse range is 1.42 Å⁻¹.", "The search can still miss a lower structure. In 91 settled defects of a random sample, twelve further random starting structures at each charge that they held lowered the least energy at some Fermi level by over 0.1 eV in 11, in r²SCAN's first supercell. The median of those falls was 0.4 eV (17% of the gap), and the largest 1.9 eV. Counting unstable charges too, 27 of 424 states fell by over 0.1 eV. This record's values include no such further random structures.", "At a charge of −2 and −3, the stage with random starts replaced the search's earlier state, for a gain of under 0.5 eV. That earlier state didn't go on to any larger supercell or hybrid, where it could be the lower. ", "To scale any error here, 0.1 eV is 1.8% of this crystal's gap in HSE06. The tests and other runs of ours that the methods' notes cite mostly used earlier builds of the programs."], "on r²SCAN+rVV10": ["Aligned by the mean electrostatic potential, HSE06's valence-band top lies 0.55 eV below r²SCAN+rVV10's, and its conduction-band bottom 0.21 eV above r²SCAN+rVV10's, whose gap is 4.76 eV with the supercell's settings. Unless it is said below, a deep level stays put while those edges move, so its depth changes by that edge's shift.", "With r²SCAN+rVV10, VASP also relaxed the states that are stable or nearly so in a larger supercell, of 200 atoms whose images lie 12.5 Å apart, and corrected them likewise. That changed their energies by −0.04 eV at +1, −0.03 eV at 0, −0.06 eV at −1 and −0.12 eV at −2. The results include those changes, while the structures and the relaxation that follows a capture are the first cell's. Any other charge takes the change of the nearest one that was repeated. Counting from the valence-band top, the first cell alone gave (+1/0) at 3.85 eV; (0/−1) at 4.71 eV.", "At a charge of +1, it has 3 N at 1.93 Å, where B had 3 N at 1.44 Å, and lies 1.1 Å off the site. At a charge of 0, with one unpaired electron and 73% of the atoms' spin on one Hf and one B, it has 4 N at 1.95 to 2.34 Å, where B had 3 N at 1.44 Å, and lies 1.2 Å off the site. At a charge of −1, with two unpaired electrons and 46% of the atoms' spin on one Hf, it has 4 N at 2.02 to 2.32 Å, where B had 3 N at 1.44 Å, and lies 1.3 Å off the site.", "Of that relaxation, 0.11 eV is the correction for the cell's size, mostly for the ions' polarisation beyond it. The motion and its forces are only those within the cell. That makes the band 0.71 eV wide at half its height in the cold, and 0.73 eV at 300 K. The two states' parabolas cross 2.5 eV up, which is the classical barrier to capture without light. Any error in HSE06's gap passes into these energies. Stiff modes rule the phonons' mean energy, so the Huang–Rhys factor is a lower bound. This isn't the light of a transition within Hf's own d or f shells, which wasn't calculated. In our tests of an earlier version of this method in GaN, emission peaks were 0.15 to 0.9 eV too low, or 4 to 26% of its gap.", "Each layer's mean position in its plane was held, since in a supercell one defect can make whole layers slide, as it couldn't in a large crystal. Where Hf has a partly filled d or f shell, its levels are less sure, since r²SCAN misplaces such a shell.", "With the Fermi level at the valence-band top, the formation energy is 22.56 eV at a charge of −3. By these runs that charge is never stable, and in a larger cell the defect may not keep it.", "N₂ is taken as no richer than at 1000 K and 1 bar, and all else is at 0 K.", "The supercell's shape and volume were held, and the strain around this Hf reaches its images, so the formation energies may be too high or too low.", "HSE06 often makes so wide a gap too narrow, by a few tenths of an eV or, in the widest, by over 2 eV, so levels may lie further from one edge or both than is given, and one just inside the true gap may be missed. The edges' error also passes into the formation energies of charged states, and of those with a shallow or localised carrier.", "The chemical potentials rest on energies at 0 K in r²SCAN+rVV10, by our DFT code, of the elements, the host and any competing phases, each relaxed within its symmetry and searched for lower magnetic states in small cells. Those phases were picked from lists of known and predicted crystals by earlier calculations and learned potentials' estimates, so one may have been missed. Unmeasured cells that seem to be only the host with a little of the guest weren't counted.", "The formation energy depends only on the difference between the two chemical potentials, and other pairs may give the same."], "on HSE06": ["Our DFT code then relaxed the perfect cell and six of the defect's structures in HSE06, on the same lattice but without dispersion forces. The perfect cell's atoms hardly moved. The valence-band top is the perfect cell's highest level, moved by HSE06's step from its k-point to the true top, and the gap of 5.5 eV is HSE06's by our DFT code.", "At each structure's end our DFT code searched for a lower electronic state, with the net spin free. The atoms were held in that search, so it can miss a state that is lower only once they have moved. For the states that count it found none more than 0.03 eV lower.", "With r²SCAN+rVV10, VASP also relaxed the states that are stable or nearly so in a larger supercell, of 200 atoms whose images lie 12.5 Å apart, and corrected them likewise. That changed their energies by −0.04 eV at +1, −0.03 eV at 0, −0.06 eV at −1 and −0.12 eV at −2. HSE06 wasn't run in that cell, and its energies at those charges are given the same changes. Any other charge takes the change of the nearest one that was repeated.", "As the Fermi level rises through the gap, the defect's charge goes from +1 to 0, then −1. (+1/0) lies 3.88 eV above the valence-band top and 1.63 eV below the conduction-band bottom. (0/−1) lies 4.71 eV above the valence-band top and 0.80 eV below the conduction-band bottom.", "At a charge of +1, it has 4 N at 1.93 to 2.35 Å, where B had 3 N at 1.44 Å, and lies 1.1 Å off the site. At a charge of 0, with one unpaired electron and 56% of the atoms' spin on one Hf and one B, it has 4 N at 1.96 to 2.33 Å, where B had 3 N at 1.44 Å, and lies 1.2 Å off the site. At a charge of −1, with two unpaired electrons and 33% of the atoms' spin on one Hf, it has 4 N at 2.00 to 2.32 Å, where B had 3 N at 1.44 Å, and lies 1.2 Å off the site.", "The defect's own relaxation in HSE06 gained 0.02 eV at +1, 0.04 eV at 0, 0.04 eV at −1, 0.03 eV at −2 and 0.03 eV at −3.", "At a charge of 0 the defect can capture a hole from the valence-band top, which frees 3.88 eV. The atoms then move, by 1.6 amu^½ Å in mass-weighted distance, and give 0.89 eV to phonons, so the emission peaks at 2.99 eV. Of that relaxation, 0.12 eV is the correction for the cell's size, mostly for the ions' polarisation beyond it. The motion and its forces are only those within the cell. By the forces that set off that motion, the phonons' mean energy is 107 meV, and so the Huang–Rhys factor is 8.4. That makes the band 0.73 eV wide at half its height in the cold, and 0.74 eV at 300 K. The two states' parabolas cross 2.5 eV up, which is the classical barrier to capture without light. Any error in HSE06's gap passes into these energies. Stiff modes rule the phonons' mean energy, so the Huang–Rhys factor is a lower bound. This isn't the light of a transition within Hf's own d or f shells, which wasn't calculated. This hybrid's light, as it's calculated here, wasn't checked against measurement.", "Each layer's mean position in its plane was held, since in a supercell one defect can make whole layers slide, as it couldn't in a large crystal. Where Hf has a partly filled d or f shell, its levels are less sure, since its starting structures and spins come from semilocal functionals, and a hybrid too can misplace such a shell.", "HSE06 often makes so wide a gap too narrow, by a few tenths of an eV or, in the widest, by over 2 eV, so levels may lie further from one edge or both than is given, and one just inside the true gap may be missed."], "on DD-RSH-CAM": ["Our DFT code then relaxed the perfect cell and seven of the defect's structures in DD-RSH-CAM, on the same lattice but without dispersion forces. The perfect cell's atoms hardly moved. The valence-band top is the perfect cell's highest level, moved by DD-RSH-CAM's step from its k-point to the true top, and the gap of 6.7 eV is DD-RSH-CAM's by our DFT code. DD-RSH-CAM's share of exact exchange falls from 100% at short range to 26% at long range, which is the inverse of the crystal's electronic permittivity, and is half way between at 0.3 Å.", "At each structure's end our DFT code searched for a lower electronic state, with the net spin free. The atoms were held in that search, so it can miss a state that is lower only once they have moved. For the states that count it found none more than 0.03 eV lower.", "With r²SCAN+rVV10, VASP also relaxed the states that are stable or nearly so in a larger supercell, of 200 atoms whose images lie 12.5 Å apart, and corrected them likewise. That changed their energies by −0.04 eV at +1, −0.03 eV at 0, −0.06 eV at −1 and −0.12 eV at −2. DD-RSH-CAM wasn't run in that cell, and its energies at those charges are given the same changes. Any other charge takes the change of the nearest one that was repeated.", "As the Fermi level rises through the gap, the defect's charge goes from +1 to 0, then −1, then −2. (+1/0) lies 4.60 eV above the valence-band top and 2.13 eV below the conduction-band bottom. (0/−1) lies 5.48 eV above the valence-band top and 1.25 eV below the conduction-band bottom. (−1/−2) lies 6.41 eV above the valence-band top and 0.32 eV below the conduction-band bottom.", "That puts (+1/0) 1.66 eV and (0/−1) 0.83 eV below HSE06's conduction-band bottom.", "At a charge of +1, it has 4 N at 1.93 to 2.34 Å, where B had 3 N at 1.44 Å, and lies 1.1 Å off the site. At a charge of 0, with one unpaired electron and 57% of the atoms' spin on one Hf and one B, it has 4 N at 1.96 to 2.32 Å, where B had 3 N at 1.44 Å, and lies 1.1 Å off the site. At a charge of −1, with two unpaired electrons and 35% of the atoms' spin on one Hf, it has 4 N at 2.01 to 2.31 Å, where B had 3 N at 1.44 Å, and lies 1.2 Å off the site. At a charge of −2, with one unpaired electron and 56% of the atoms' spin on one Hf and one B, it has 4 N at 2.01 to 2.30 Å and 1 B at 2.33 Å, where B had 3 N at 1.44 Å, and lies 1.1 Å off the site.", "The defect's own relaxation in DD-RSH-CAM gained 0.03 eV at +1, 0.08 eV at 0, 0.07 eV at −1, 0.06 eV at −2 and 0.08 eV at −3.", "At a charge of 0 the defect can capture a hole from the valence-band top, which frees 4.60 eV. The atoms then move, by 1.5 amu^½ Å in mass-weighted distance, and give 0.94 eV to phonons, so the emission peaks at 3.67 eV. Of that relaxation, 0.12 eV is the correction for the cell's size, mostly for the ions' polarisation beyond it. The motion and its forces are only those within the cell. By the forces that set off that motion, the phonons' mean energy is 111 meV, and so the Huang–Rhys factor is 8.4. That makes the band 0.76 eV wide at half its height in the cold, and 0.77 eV at 300 K. The two states' parabolas cross 3.6 eV up, which is the classical barrier to capture without light. Any error in DD-RSH-CAM's gap passes into these energies. Stiff modes rule the phonons' mean energy, so the Huang–Rhys factor is a lower bound. This isn't the light of a transition within Hf's own d or f shells, which wasn't calculated. This hybrid's light, as it's calculated here, wasn't checked against measurement.", "Each layer's mean position in its plane was held, since in a supercell one defect can make whole layers slide, as it couldn't in a large crystal. Where Hf has a partly filled d or f shell, its levels are less sure, since its starting structures and spins come from semilocal functionals, and a hybrid too can misplace such a shell."]}, "run_times": ["HSE06 single point, with a search for lower states, in our DFT code (96 atoms): 127 s on 8 vCPUs (AMD EPYC).", "HSE06 relaxation, with a search for lower states, in our DFT code, 2 runs (96 atoms): 59 to 306 s each on 8 vCPUs (AMD EPYC).", "HSE06 band edges of the host in our DFT code (4 atoms): 4 s on 16 vCPUs (AMD EPYC).", "HSE06 relaxation, with a search for lower states, in our DFT code, 6 runs (96 atoms): 20 to 34 s each on one H200.", "DD-RSH-CAM single point, with a search for lower states, in our DFT code (96 atoms): 214 s on 8 vCPUs (AMD EPYC).", "DD-RSH-CAM relaxation, with a search for lower states, in our DFT code, 2 runs (96 atoms): 92 to 523 s each on 8 vCPUs (AMD EPYC).", "DD-RSH-CAM band edges of the host in our DFT code (4 atoms): 5 s on 16 vCPUs (AMD EPYC).", "DD-RSH-CAM relaxation, with a search for lower states, in our DFT code, 7 runs (96 atoms): 25 to 65 s each on one H200.", "HSE06 single point, with a search for lower states, in our DFT code (96 atoms): 10 s on one H200.", "DD-RSH-CAM single point, with a search for lower states, in our DFT code (96 atoms): 11 s on one H200.", "HSE06 single point of a reference in our DFT code, 2 runs (2 to 12 atoms): 19 to 78 s each on 8 vCPUs (AMD EPYC).", "r²SCAN+rVV10 single point, with a search for lower states, in our DFT code, 4 runs (96 atoms): 35 to 87 s each on 8 vCPUs (AMD EPYC).", "r²SCAN+rVV10 single point of a reference in our DFT code, 2 runs (2 to 12 atoms): 7 to 8 s each on 8 vCPUs (AMD EPYC).", "G₀W₀ of the host in our DFT code (4 atoms): 4 s on 32 vCPUs (AMD EPYC).", "G₀W₀ of a doped supercell in our DFT code (96 atoms): 35 s on 16 vCPUs (AMD EPYC)."]}